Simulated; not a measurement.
{"formula": "NaBaIrF6", "space_group": "P312", "property": "relaxed structure and formation energy", "method": {"name": "r²SCAN", "program": "our DFT code", "known_error": "On oxides and halides in our tests, it missed measured formation enthalpies by 0.07 eV per atom and volumes by 1% on average. Its competing phases and elements may have used any of our builds. Put on one zero, their energies agreed within 0.13 meV per atom in nine of ten, but about one magnetic run in fifty ended in another state."}, "notes": ["A learned potential took the relaxation's first steps, and DFT finished it. No distortion of lower symmetry was looked for, except any that an order of spins or orbitals brings, so the crystal may be unstable against one.", "The values with spin–orbit coupling rest on a further run, with no atom moved. All the others leave it out. In our tests on six compounds, our DFT code and VASP differed by 0.01 eV per atom on average in the coupling's effect on the formation energy.", "The hull is built from a list of measured and predicted phases of these elements, in the same method. Most of those were relaxed by a learned potential and then loosely by DFT, which in a few left the potential's cell as it was.", "In our tests the cohesive energies of 22 transition metals missed by 0.4 eV per atom on average, and a compound carries its elements' errors in proportion.", "The formation energy is relative to bcc Na, bcc Ba, fcc Ir and F₂ molecules.", "Our list of phases has no other structure of this formula, so none was compared.", "In our tests on compounds of Rh, Ir, Pd, Pt or Au with oxygen or a halogen, the gap in r²SCAN was typically 30 to 50% narrower than HSE06's, which may itself be too wide.", "With spin–orbit coupling a gap in r²SCAN is usually too narrow, so it needn't be nearer the real one than the gap without."], "values": {"formation_energy_eV_per_atom": -2.777, "energy_above_hull_meV_per_atom": 51, "cohesive_energy_eV_per_atom": 4.5, "band_gap_eV": 3.08, "gap_is_direct": false, "least_direct_gap_eV": 3.11, "density_g_per_cm3": 5.1, "volume_Å3_per_atom": 16.87, "magnetic_order": "none", "formation_energy_with_spin_orbit_eV_per_atom": -2.79, "band_gap_with_spin_orbit_eV": 2.71, "least_direct_gap_with_spin_orbit_eV": 2.73, "dimensions_of_bonding": 3, "is_polar": false, "nearest_neighbours_Å": {"Ir–F": 2.02, "Na–F": 2.27, "Ba–F": 2.6}, "neighbours": {"Na": "6 F at 2.27 Å [NaF₆ octahedron, angles 76 to 96°]", "Ba": "6 F at 2.60 Å [BaF₆ octahedron, angles 85 to 100°]", "Ir": "6 F at 2.02 Å [IrF₆ octahedron]", "F": "1 Ir at 2.02 Å, 1 Na at 2.27 Å and 1 Ba at 2.60 Å"}, "shortest_distances_of_other_pairs_Å": {"Na–Ir": 3.24}, "lowest_mixture_of_other_formulas": [{"formula": "Na2IrF6", "space_group": "P4_2/mnm", "share_of_atoms": 0.5, "formation_energy_eV_per_atom": -2.352, "structure_is_from": "OQMD"}, {"formula": "BaF2", "space_group": "Fm-3m", "share_of_atoms": 0.25, "formation_energy_eV_per_atom": -4.183, "structure_is_from": "the Materials Project"}, {"formula": "BaIrF6", "space_group": "R-3", "share_of_atoms": 0.222, "formation_energy_eV_per_atom": -2.726, "structure_is_from": "the Materials Project"}, {"formula": "Ir", "share_of_atoms": 0.028}], "energy_above_that_mixture_meV_per_atom": 51}, "structure": {"cell": {"a": 5.61, "c": 5.569}, "sites": [["Na", "1a", 0, 0, 0], ["Ba", "1d", "1/3", "2/3", 0.5], ["Ir", "1e", "2/3", "1/3", 0], ["F", "6l", 0.368, 0.0451, 0.791]], "relaxed_in": "r²SCAN", "before_relaxation": {"source": "a calculated one from the Alexandria database", "space_group": "P312", "cell": {"a": 5.725, "c": 5.572}, "sites": [["Na", "1a", 0, 0, 0], ["Ba", "1d", "1/3", "2/3", 0.5], ["Ir", "1e", "2/3", "1/3", 0], ["F", "6l", 0.3697, 0.0461, 0.79]]}}, "notes_on_the_results": {"notes": ["Through its 6 F, Na shares edges with 3 Ir, and corners with 6 Ba. Through its 6 F, Ba shares corners with 6 Na and 6 Ir. Through its 6 F, Ir shares edges with 3 Na, and corners with 6 Ba.", "No moments survive from a start with parallel spins.", "The band gap is indirect, from L to a point near k = (0.34, 0.31, 0.13). The least direct gap lies at a point near k = (0.34, 0.31, 0.18). Here k is in the reciprocal axes of the conventional cell."]}, "run_times": {"relaxation_and_ground_state": ["The learned potential PET-MAD, first guess at the structure, which DFT may not use (9 atoms): 12 s on 4 vCPUs (AMD EPYC).", "Our DFT code, r²SCAN single point, 3 runs (9 atoms): from 13 s (4×4×4 k-mesh) to 33 s (7×7×7 k-mesh) on 4 vCPUs (Intel Xeon), summing to 71 s.", "Our DFT code, r²SCAN relaxation (9 atoms, 4×4×4 k-mesh, 5 steps): 13 s on 4 vCPUs (Intel Xeon).", "Our DFT code, r²SCAN single point with band energies, 3 runs (9 atoms, 4×4×4 k-mesh): from 16 s (bands at 67 k-points) to 20 s (bands at 21 k-points) on 4 vCPUs (Intel Xeon), summing to 52 s.", "Our DFT code, r²SCAN+SOC single point with band energies (9 atoms, 4×4×4 k-mesh, bands at 11 k-points): 34 s on 4 vCPUs (Intel Xeon).", "Our DFT code, r²SCAN+SOC single point with band energies (9 atoms, 4×4×4 k-mesh, with a search for the band edges over many further k-points): 9 s on 16 vCPUs (Intel Xeon).", "Together these used 15 vCPU-minutes."]}}